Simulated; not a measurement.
{"material": "amorphous SiO₂/largely crystalline HfO₂ with an oxide layer of 75% Lu and 25% Zr", "family": "dipole layers between amorphous silica and largely crystalline hafnia", "design": {"dopant": "Lu", "codopant": "Zr", "share": 25}, "added_cations_1e14_per_cm2": {"Lu": 5.44, "Zr": 1.81}, "method": "Learned potentials made this structure. NEP89 quenched the two films, and PET-MAD relaxed them, and then, with every mass set to 25 u, melted the middle of the stack at 5000 K, held it at 3200 K for 4.5 ps, cooled it to 1400 K in 9 ps and then to 100 K, and relaxed it. r²SCAN at 500 eV (PAW, Γ point, dipole correction) then relaxed it for up to 12 steps, towards 0.12 eV/Å. Atoms tagged 0 stayed where the potentials put them, and those tagged 2 moved as one body. The undoped stacks' and crystalline oxides' values were calculated beforehand in the DFT code, with the same PAW files. A threshold shift is the vacuum step of a blank, which is the same stack with a layer of HfO₂, less this stack's.", "check_against_measurements": "This method missed its check: for six elements, differences between mean shifts were 0.32 V off, where 0.25 was allowed and predicting no change gives 0.44. That supports a large change's direction, and not its size. The other quantities are unchecked. No measured shift was compared for Lu. No measured shift was compared for Zr.", "limits": "There is no silicon channel, gate metal or fixed charge, and the layer was put at the interface by hand. The potentials have no explicit long-range electrostatics. PET-MAD's energies favour large dipoles more than r²SCAN's do, so it probably exaggerates differences between layers. The slab's free faces can set its gap. The melt's height is fixed by an assumed volume for each oxide, which the added thickness mostly repeats.", "note": "This is one small glass. Its step scatters from glass to glass by 0.6 to 1.2 V, depending on the layer, so only the mean of many is a prediction. A state's shares are as the DFT code divides it among the atoms, and another division would give other shares.", "zero_of_the_shifts": "The blank only adds HfO₂ to HfO₂, which should shift nothing, yet its vacuum step lies 0.26 ± 0.05 V from that of the stack with no layer, for an unknown cause. So the zero of these shifts is unsure by about that much, and those from the blank were mostly more negative than the measured ones. This layer's mean shift is negative from the blank and positive from the stack with no layer, so the calculation doesn't show which way it moves a threshold.", "threshold_shift_of_all_cells_V": {"mean": -0.255, "standard_error": 0.071, "cells": 127, "mean_from_the_stack_with_no_layer": 0.009}, "r2SCAN": {"vacuum_step_hafnia_less_silica_eV": -1.804, "slab_gap_eV": 3.929, "highest_filled_state_shares": {"Si": 0.01, "O": 0.95, "Hf": 0.01, "Lu": 0.02, "Zr": 0.01}, "lowest_empty_state_shares": {"Si": 0.0, "O": 0.39, "Hf": 0.6, "Lu": 0.0, "Zr": 0.0}, "threshold_shift_V": 0.178, "largest_force_left_eV_per_angstrom": 1.329, "dopants": {"Lu": {"effective_coordination_number": 5.25, "oxygen_bond_angstrom": 2.213, "share_of_its_oxygens_on_Si": 0.48, "share_of_its_oxygens_on_Hf": 0.44}, "Zr": {"effective_coordination_number": 4.57, "oxygen_bond_angstrom": 2.057, "share_of_its_oxygens_on_Si": 0.4, "share_of_its_oxygens_on_Hf": 0.4}}, "Si_O_Si_bridges": 40, "oxygens_on_one_Si": 17, "O_O_bonds": 0}, "structure_from_the_learned_potentials": {"cell_angstrom": [10.5, 10.5, 29.0], "elements": "Si Si O O Si O O Si O Si Si Si O O O O Si Si O O O O Si O O O O O Si O Si O O O O O Si O Si O Si O O O O O O O O O Si O Si Si Si Si O Si O O O O O Si Si O O O O O O Si O O O O O O Hf O O O O O Hf O O Hf O Hf O O Hf O O O Hf Hf O Hf Hf O O Hf O O O O Hf Hf O Hf Hf Hf O O O O Hf O O O O O O O Hf O Hf Hf O O Hf O O O O Hf Hf Hf O Hf O O O Lu Zr O O Zr O Lu O O Lu O Lu O O O O Lu Lu O O", "tags": "100111101110010111010010101001011010100111000111111010001110000100111010112212212112222221111121121222211212222121211112221111112122212121211122111111111111111111111", "positions_angstrom": [[1.546, 7.7, 18.769], [10.06, 7.42, 6.332], [2.42, 7.739, 7.47], [5.998, 7.751, 11.27], [9.144, 7.824, 13.224], [0.747, 3.516, 9.52], [7.353, 5.652, 10.386], [6.4, 3.985, 6.878], [6.97, 0.859, 11.011], [3.434, 0.646, 11.693], [5.924, 2.864, 14.482], [7.18, 6.887, 6.026], [9.618, 8.591, 7.384], [1.427, 9.306, 12.148], [2.889, 2.609, 8.394], [0.44, 9.66, 9.821], [10.161, 3.379, 10.754], [7.426, 4.184, 9.714], [6.654, 5.325, 5.936], [10.172, 4.794, 11.565], [2.307, 5.9, 5.674], [6.117, 7.909, 5.295], [6.77, 6.389, 11.728], [0.992, 3.598, 6.868], [2.484, 1.056, 12.939], [8.722, 7.001, 5.466], [0.689, 7.186, 10.587], [6.251, 1.048, 8.442], [8.091, 9.01, 7.748], [4.597, 1.753, 11.688], [3.432, 8.661, 8.32], [2.424, 0.792, 10.464], [1.185, 2.207, 14.823], [0.709, 1.144, 8.316], [6.255, 3.293, 10.402], [4.889, 4.062, 7.448], [0.338, 5.321, 12.943], [2.571, 5.163, 8.149], [4.986, 8.916, 5.92], [3.536, 7.922, 9.768], [1.571, 0.15, 9.254], [0.018, 6.893, 13.37], [0.806, 8.001, 5.428], [0.138, 6.085, 7.093], [6.625, 2.439, 6.297], [9.245, 1.158, 14.592], [9.514, 8.922, 12.023], [5.82, 5.476, 12.617], [10.396, 2.118, 11.694], [8.749, 3.328, 10.027], [4.526, 8.428, 11.106], [2.778, 10.134, 8.313], [0.373, 8.643, 11.087], [1.266, 2.675, 8.203], [3.678, 4.028, 8.514], [6.469, 0.862, 6.817], [3.909, 4.54, 10.018], [6.164, 2.174, 11.544], [6.645, 2.679, 13.022], [7.447, 4.266, 8.077], [7.717, 10.283, 6.761], [4.834, 8.659, 7.526], [3.55, 8.438, 5.233], [6.508, 10.495, 9.702], [1.484, 5.181, 6.923], [7.299, 7.582, 7.511], [3.981, 9.653, 12.167], [7.732, 9.508, 9.245], [8.694, 8.574, 14.586], [5.354, 0.035, 5.892], [5.132, 9.723, 10.052], [2.321, 7.546, 5.855], [7.888, 5.719, 18.045], [3.012, 5.578, 17.986], [3.839, 4.224, 23.716], [6.284, 7.718, 23.763], [0.159, 0.57, 16.952], [6.604, 5.966, 21.951], [7.721, 0.718, 22.231], [5.4, 5.665, 17.002], [3.883, 5.963, 21.755], [0.142, 3.806, 17.07], [5.338, 0.936, 19.95], [9.138, 9.466, 21.754], [7.721, 4.217, 22.237], [9.092, 7.718, 23.712], [3.838, 0.719, 23.706], [2.472, 7.715, 22.233], [6.279, 0.714, 23.756], [4.153, 5.824, 19.679], [2.425, 2.483, 18.171], [8.091, 2.66, 18.095], [9.359, 9.563, 19.584], [3.503, 10.292, 17.883], [9.085, 0.72, 23.708], [8.286, 7.722, 20.017], [3.888, 6.968, 16.595], [10.386, 5.966, 23.34], [2.783, 0.69, 20.127], [2.472, 4.217, 22.237], [5.137, 9.464, 23.335], [6.603, 2.468, 21.949], [1.358, 9.467, 21.953], [6.54, 4.152, 17.528], [0.028, 0.967, 19.605], [6.283, 4.213, 23.767], [1.937, 5.176, 12.602], [9.131, 2.471, 21.755], [5.135, 5.965, 23.343], [2.469, 0.718, 22.236], [3.882, 2.474, 21.756], [1.462, 4.334, 18.39], [7.724, 7.716, 22.237], [4.056, 2.48, 19.549], [1.353, 5.966, 21.946], [7.375, 0.328, 16.524], [2.611, 7.579, 20.028], [3.416, 10.057, 15.025], [9.286, 2.565, 19.707], [9.09, 4.224, 23.713], [3.885, 9.464, 21.75], [1.352, 2.467, 21.946], [0.002, 4.156, 19.768], [5.078, 7.537, 19.207], [8.051, 0.675, 20.002], [2.757, 4.191, 20.135], [1.586, 0.557, 18.306], [2.304, 7.95, 17.379], [10.384, 9.465, 23.342], [9.12, 5.816, 19.631], [1.034, 7.714, 23.763], [1.028, 0.718, 23.764], [5.134, 2.466, 23.342], [0.78, 9.117, 19.073], [1.032, 4.214, 23.763], [8.752, 9.033, 17.779], [3.841, 7.717, 23.705], [4.375, 9.68, 19.6], [10.383, 2.467, 23.34], [9.25, 10.077, 15.852], [5.362, 1.398, 14.939], [6.836, 1.034, 18.339], [6.608, 9.465, 21.943], [9.131, 5.968, 21.754], [0.697, 9.556, 14.661], [0.305, 0.661, 13.085], [2.356, 8.805, 13.892], [3.59, 7.252, 12.034], [5.299, 4.232, 19.413], [10.026, 2.93, 15.372], [5.375, 2.329, 17.793], [5.159, 10.206, 16.227], [8.006, 4.211, 20.206], [0.473, 6.458, 18.788], [3.213, 1.779, 14.689], [8.023, 6.842, 12.66], [2.439, 6.04, 10.519], [6.888, 3.553, 15.613], [5.453, 8.148, 16.274], [10.217, 4.446, 14.16], [3.16, 6.953, 14.784], [3.93, 5.501, 13.346], [6.874, 7.701, 17.877], [4.436, 3.618, 14.377], [6.02, 9.667, 18.378]]}, "structure_after_r2SCAN": {"cell_angstrom": [10.5, 10.5, 29.0], "elements": "Si Si O O Si O O Si O Si Si Si O O O O Si Si O O O O Si O O O O O Si O Si O O O O O Si O Si O Si O O O O O O O O O Si O Si Si Si Si O Si O O O O O Si Si O O O O O O Si O O O O O O Hf O O O O O Hf O O Hf O Hf O O Hf O O O Hf Hf O Hf Hf O O Hf O O O O Hf Hf O Hf Hf Hf O O O O Hf O O O O O O O Hf O Hf Hf O O Hf O O O O Hf Hf Hf O Hf O O O Lu Zr O O Zr O Lu O O Lu O Lu O O O O Lu Lu O O", "tags": "100111101110010111010010101001011010100111000111111010001110000100111010112212212112222221111121121222211212222121211112221111112122212121211122111111111111111111111", "positions_angstrom": [[2.572, 7.179, 18.366], [10.06, 7.42, 6.332], [2.42, 7.739, 7.47], [6.087, 7.616, 11.112], [9.344, 7.637, 13.149], [0.753, 3.51, 9.523], [7.529, 5.537, 10.361], [6.4, 3.985, 6.878], [6.977, 0.766, 11.0], [3.502, 0.545, 11.744], [6.251, 2.683, 14.524], [7.18, 6.887, 6.026], [9.618, 8.591, 7.384], [1.7, 8.902, 11.908], [2.889, 2.609, 8.394], [0.482, 9.607, 9.807], [10.163, 3.17, 10.719], [7.49, 4.071, 9.697], [6.654, 5.325, 5.936], [10.064, 4.447, 11.707], [2.307, 5.9, 5.674], [6.117, 7.909, 5.295], [6.894, 6.304, 11.65], [0.992, 3.598, 6.868], [2.595, 0.853, 13.058], [8.722, 7.001, 5.466], [0.588, 6.993, 10.322], [6.251, 1.048, 8.442], [8.091, 9.01, 7.748], [4.645, 1.693, 11.752], [3.432, 8.661, 8.32], [2.438, 0.708, 10.541], [2.124, 2.734, 15.257], [0.709, 1.144, 8.316], [6.284, 3.232, 10.408], [4.889, 4.062, 7.448], [0.41, 5.017, 12.95], [2.571, 5.163, 8.149], [4.986, 8.916, 5.92], [3.547, 7.87, 9.731], [1.584, 0.149, 9.264], [0.101, 6.597, 13.228], [0.806, 8.001, 5.428], [0.138, 6.085, 7.093], [6.625, 2.439, 6.297], [10.149, 0.988, 14.502], [9.742, 8.794, 11.997], [6.0, 5.343, 12.54], [10.504, 1.823, 11.484], [8.758, 3.124, 9.949], [4.626, 8.31, 10.99], [2.778, 10.134, 8.313], [0.491, 8.43, 10.932], [1.266, 2.675, 8.203], [3.678, 4.028, 8.514], [6.469, 0.862, 6.817], [3.91, 4.488, 10.047], [6.233, 2.094, 11.548], [6.822, 2.552, 12.984], [7.447, 4.266, 8.077], [7.717, 10.283, 6.761], [4.834, 8.659, 7.526], [3.55, 8.438, 5.233], [6.527, 10.459, 9.664], [1.484, 5.181, 6.923], [7.299, 7.582, 7.511], [4.108, 9.526, 12.085], [7.78, 9.507, 9.244], [9.046, 8.35, 14.549], [5.354, 0.035, 5.892], [5.175, 9.64, 9.971], [2.321, 7.546, 5.855], [8.922, 5.263, 17.682], [3.959, 4.972, 17.588], [4.894, 3.72, 23.348], [7.34, 7.214, 23.396], [1.184, 0.2, 16.608], [7.659, 5.462, 21.584], [8.776, 0.214, 21.864], [6.316, 5.381, 17.343], [4.939, 5.459, 21.388], [0.71, 3.107, 17.501], [6.327, 0.315, 19.635], [10.193, 8.962, 21.387], [8.777, 3.713, 21.87], [10.147, 7.214, 23.345], [4.893, 0.215, 23.339], [3.528, 7.211, 21.866], [7.335, 0.21, 23.389], [5.244, 5.376, 19.231], [3.383, 1.975, 17.845], [8.954, 2.105, 17.656], [10.358, 9.125, 19.267], [4.409, 9.773, 17.532], [10.141, 0.216, 23.34], [9.396, 7.224, 19.654], [4.702, 6.224, 16.079], [11.441, 5.462, 22.973], [3.774, 0.179, 19.789], [3.528, 3.713, 21.87], [6.193, 8.96, 22.968], [7.658, 1.964, 21.582], [2.413, 8.963, 21.586], [7.512, 3.678, 17.54], [1.02, 0.446, 19.316], [7.338, 3.709, 23.4], [1.954, 4.978, 12.401], [10.187, 1.967, 21.388], [6.19, 5.46, 22.976], [3.525, 0.214, 21.868], [4.938, 1.97, 21.389], [2.445, 3.822, 18.258], [8.78, 7.212, 21.87], [5.063, 1.925, 19.252], [2.409, 5.461, 21.579], [8.088, -0.052, 16.099], [3.65, 7.094, 19.611], [3.991, 9.552, 14.778], [10.352, 2.156, 19.223], [10.145, 3.72, 23.346], [4.941, 8.96, 21.383], [2.408, 1.962, 21.578], [1.096, 3.722, 19.77], [6.233, 7.147, 19.272], [9.048, 0.222, 19.637], [3.803, 3.704, 19.785], [2.557, 0.062, 18.003], [3.392, 7.361, 16.997], [11.44, 8.961, 22.975], [10.196, 5.334, 19.259], [2.09, 7.21, 23.396], [2.084, 0.214, 23.397], [6.19, 1.962, 22.975], [1.749, 8.565, 18.619], [2.088, 3.71, 23.396], [9.597, 8.804, 17.489], [4.897, 7.213, 23.338], [5.332, 9.117, 19.252], [11.439, 1.963, 22.973], [10.042, 9.741, 15.646], [5.763, 1.177, 14.953], [7.76, 0.46, 17.995], [7.664, 8.961, 21.576], [10.187, 5.464, 21.387], [1.134, 9.12, 14.406], [0.521, 0.242, 12.688], [2.852, 8.378, 13.643], [3.741, 7.09, 11.945], [6.316, 3.69, 19.298], [10.739, 2.658, 15.526], [6.329, 1.858, 17.638], [5.94, 9.623, 15.824], [9.006, 3.703, 19.735], [1.534, 5.905, 18.384], [3.622, 1.302, 14.876], [8.079, 6.859, 12.59], [2.42, 5.999, 10.438], [7.307, 3.364, 15.563], [6.191, 7.488, 15.887], [10.495, 4.207, 14.278], [3.609, 6.439, 14.451], [4.079, 4.948, 12.962], [7.707, 7.167, 17.582], [4.782, 3.467, 14.482], [6.843, 9.119, 17.882]]}, "run_times": ["melt and quench of 2 cells with the learned potential PET-MAD, 64 runs (165 atoms): 2,137 to 4,841 s each on 4 vCPUs (AMD EPYC, Intel Xeon).", "r²SCAN relaxation, 127 runs (165 atoms): 140 to 736 s each on 16 vCPUs (AMD EPYC, Intel Xeon).", "HSE06 single point, 4 runs (165 atoms): 404 to 910 s each on 16 vCPUs (AMD EPYC, Intel Xeon)."]}